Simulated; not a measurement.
{"formula": "Bi2SiO5", "space_group": "Cmc2_1", "property": "infrared spectrum", "method": {"name": "r²SCAN, from the harmonic vibrations at Γ and the Born charges", "program": "dft", "known_error": "In our tests of r²SCAN on 200 measured infrared and Raman lines of 41 crystals, half of the frequencies were within 1.6% and nine in ten within 7%, soft ones worst, but no intensity was compared with a measurement."}, "notes": ["By symmetry, the optical modes are 11A2, seen in Raman spectra alone; and 12A1 + 10B1 + 12B2, seen in both Raman and infrared spectra.", "The lines are at their harmonic, transverse frequencies. Stability away from Γ wasn't calculated. Only some are described one by one, mostly the strongest. Intensities are areas, averaged over directions and for a mole of the formula as it's written. A relative one has the largest as 100, and is null where symmetry forbids the line. Brackets give the direction of the field that is absorbed. Only the main shares of the kinetic energy are given. A line with no motion named may still stretch bonds.", "r²SCAN can greatly overstate the polar distortion of a salt of Pb or Bi, and the frequencies and the static permittivity may then be well off.", "The values leave out spin–orbit coupling.", "The remaining notes are on the crystal's structure and ground state.", "With spin–orbit coupling a gap in r²SCAN is usually too narrow, so it needn't be nearer the real one than the gap without."], "values": {"infrared_active_lines": 34, "strongest_line_cm-1": 986, "its_intensity_km_per_mol": 1452, "total_intensity_km_per_mol": 8259, "highest_polar_longitudinal_frequency_cm-1": 1075, "lines": [{"frequency_cm-1": 55, "symmetry": "A2", "relative_intensity": null, "raman_active": true, "kinetic_energy": "Bi 96%"}, {"frequency_cm-1": 276, "symmetry": "B2 (∥ b)", "relative_intensity": 39, "raman_active": true, "kinetic_energy": "O 92%"}, {"frequency_cm-1": 349, "symmetry": "A1 (∥ c)", "relative_intensity": 64, "raman_active": true, "kinetic_energy": "O 89%"}, {"frequency_cm-1": 438, "symmetry": "B2 (∥ b)", "relative_intensity": 24, "raman_active": true, "kinetic_energy": "O 70%, Si 30%"}, {"frequency_cm-1": 442, "symmetry": "B1 (∥ a)", "relative_intensity": 24, "raman_active": true, "kinetic_energy": "O 89%"}, {"frequency_cm-1": 538, "symmetry": "B1 (∥ a)", "relative_intensity": 25, "raman_active": true, "kinetic_energy": "O 96%"}, {"frequency_cm-1": 858, "symmetry": "B2 (∥ b)", "relative_intensity": 49, "raman_active": true, "kinetic_energy": "O 78%, Si 22%", "motion": "stretches Si–O"}, {"frequency_cm-1": 948, "symmetry": "A1 (∥ c)", "relative_intensity": 39, "raman_active": true, "kinetic_energy": "O 77%, Si 23%", "motion": "stretches Si–O"}, {"frequency_cm-1": 986, "symmetry": "B1 (∥ a)", "relative_intensity": 100, "raman_active": true, "kinetic_energy": "O 54%, Si 46%", "motion": "stretches Si–O"}, {"frequency_cm-1": 1031, "symmetry": "B2 (∥ b)", "relative_intensity": 19, "raman_active": true, "kinetic_energy": "O 91%", "motion": "stretches Si–O"}], "all_absorbing_lines_cm-1": [59, 72, 78, 99, 120, 126, 139, 148, 151, 165, 177, 218, 264, 275, 276, 289, 296, 349, 350, 381, 433, 438, 441, 442, 484, 538, 540, 567, 676, 858, 928, 948, 986, 1031], "their_relative_intensities": [16, 0, 20, 1, 17, 22, 14, 0, 4, 0, 4, 3, 0, 3, 39, 7, 20, 64, 3, 5, 5, 24, 22, 24, 9, 25, 0, 1, 1, 49, 8, 39, 100, 19]}, "structure": {"cell": {"a": 15.232, "b": 5.491, "c": 5.341}, "sites": [["Bi", "8b", 0.1654, 0.2186, 0], ["Si", "4a", 0, 0.3224, 0.4383], ["O", "4a", 0, 0.4777, 0.7037], ["O", "8b", 0.0909, 0.1742, 0.418], ["O", "8b", 0.2512, 0.4865, 0.2249]], "relaxed_in": "r²SCAN", "starting_structure": "a calculated one from the Materials Project"}, "ground_state": {"method": "r²SCAN", "program": "dft", "energy_above_hull_meV_per_atom": 11, "magnetic_order": "none"}, "notes_on_the_results": {"notes": ["The Born charges, as means over directions and each element's atoms, are 4.30 for Bi, 3.81 for Si and −2.48 for O.", "The remaining notes are on the crystal's structure and ground state.", "Without spin–orbit coupling, a wide gap in r²SCAN of an oxide of Bi is typically within about 10% of the measured edge of absorption."]}, "run_times": {"this_property": ["r²SCAN DFPT Γ-point phonons, permittivity and Born charges with their ground state (16 atoms, 36 k-points, 192-point k-mesh for the field's response in a reduced basis): 3.1 min on 16 vCPUs (AMD EPYC)."]}}